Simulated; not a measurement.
{"formula": "Na14Cd2O9", "space_group": "P-3", "property": "point defect", "of": {"defect": "interstitial H"}, "method": {"name": "HSE06 supercell at one k-point, with the atoms held where r²SCAN left them after a search in PBEsol, and corrected for its size", "program": "VASP 6.6.1, with our DFT code for the band gap and the permittivities, and pydefect 0.10.1 for the correction", "known_error": "Hydrogen's levels were 0.09 eV from measured ones on average in eight semiconductors."}, "notes": ["Charges from +1 to −1 were calculated, in a supercell of 75 atoms whose images lie 11.5 Å apart. There, at one mean-value k-point, away from Γ, VASP relaxed eleven defect structures with PBEsol, and then, with r²SCAN, the best at each charge that the defect held. A relaxation stops, often at its first step in the second functional, once it is predicted to gain under 4 meV more in the first or 8 meV in the second, and that gain is counted. One that runs out of steps may have up to 50 meV left. The size correction (after Kumagai and Oba) uses a static permittivity of 6.6 to 7.7 by axis.", "Only its likeliest places were calculated, so a lower one may have been missed. Only the nearest neighbours are listed, so longer bonds may be left out.", "The remaining notes are on the crystal's structure and ground state.", "The gap of an oxide of Zn, Cd, In or tetravalent Sn in r²SCAN is often half the real one."], "caution": "Some of these results are doubtful; see the notes after them.", "structure": {"cell": {"a": 6.728, "c": 9.374}, "sites": [["Na", "2c", 0, 0, 0.2539], ["Na", "6g", 0.0411, 0.3583, 0.0922], ["Na", "6g", 0.0609, 0.6867, 0.4094], ["Cd", "2d", "1/3", "2/3", 0.7403], ["O", "1a", 0, 0, 0], ["O", "2d", "1/3", "2/3", 0.9753], ["O", "6g", 0.0388, 0.6947, 0.6598]], "relaxed_in": "r²SCAN", "starting_structure": "a calculated one from the Materials Project"}, "values": {"host_band_gap_eV": 2.89, "stable_charges": [1, 0], "transition_levels": [{"charges": "+1/0", "above_valence_band_eV": 2.79, "below_conduction_band_eV": 0.09, "kind": "shallow donor"}]}, "ground_state": {"method": "r²SCAN", "program": "our DFT code", "energy_above_hull_meV_per_atom": 2, "magnetic_order": "none"}, "notes_on_the_results": {"notes": ["VASP then ran HSE06 on three of the defect's structures and on the perfect cell, with the atoms held. Those are the states that were stable in r²SCAN or might become so, and the hybrid hasn't tested any other charge. The valence-band top is the perfect cell's highest level, moved by r²SCAN's step from its k-point to the true top, and the gap of 2.9 eV is HSE06's by our DFT code.", "As the Fermi level rises through the gap, the defect's charge goes from +1 to 0. (+1/0) is shallow: no deeper state of its electron was found, and a hydrogen-like model with a calculated band mass of 0.36 free-electron masses binds it by roughly 0.091 eV. No negative state was found to be stable in the gap (though the crossing (+1/−1) lies only 0.32 eV inside the conduction band).", "Counting from the valence-band top, the study from r²SCAN's energies, in the same gap, has (+1/0) shallow, about 0.091 eV from the conduction-band bottom by a hydrogen-like model.", "At a charge of +1, it has 1 O at 0.95 Å.", "In HSE06 some of the charge is in a band at a charge of 0, so that state is left out.", "These further numbers aren't settled. A state at a charge of 0 isn't counted, since some of the charge is in a band. If it is counted, then by HSE06's own states, at +1, 0 and −1, (+1/0) lies 0.13 eV inside the conduction band. The energy of so spread an electron depends on the cell. At its one k-point, the perfect crystal's lowest empty level lies 0.61 eV above the conduction-band bottom, and the electron gains up to 0.12 eV by exchange with itself.", "A shallow level's depth isn't the hybrid's own, since the model takes its mass and permittivity from the study in r²SCAN. HSE06 often makes so wide a gap too narrow, by a few tenths of an eV or, in the widest, by over 2 eV, so levels may lie further from one edge or both than is given, and one just inside the true gap may be missed."]}, "run_times": {"this_property": ["Our DFT code, r²SCAN single point (25 atoms, 24 k-points): 13 s on 4 vCPUs (AMD EPYC).", "Our DFT code, HSE06 single point (25 atoms, 24 k-points): 55 s on 16 vCPUs (AMD EPYC).", "Our DFT code, r²SCAN single point with band energies (25 atoms, 48 k-points, bands at 4 k-points): 16 s on 4 vCPUs (AMD EPYC).", "Our DFT code, r²SCAN DFPT Γ-point phonons, permittivity and Born charges with their ground state (25 atoms, 48 k-points, further k-points of its own for the field's response): 73 s on 16 vCPUs (AMD EPYC).", "pydefect, finite-size charge corrections, 13 runs: 2 to 5 s each on 4 vCPUs, summing to 38 s.", "Its runs, timed or not, include those on the perfect crystal, and the semilocal search for the defect's structures."]}}